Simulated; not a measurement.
{"formula": "Ba3Zn8", "space_group": "Immm", "property": "optical response and colour of a metal", "method": {"name": "r²SCAN", "program": "dft", "known_error": "In our tests on 21 metals, its reflectance near 633 nm missed the measured one by 4 percentage points in the median, but by 19 to 28 in copper, TiN and AuAl₂, and in an earlier test by 38 in VN."}, "notes": ["The spectrum is that of independent particles, without local fields or spin–orbit coupling. The free electrons' damping isn't calculated, but taken as 0.1 eV. The transitions between bands are smeared by 0.1 eV, and their lifetimes, which would smooth peaks and dips, are left out.", "A reflectance is a flat surface's at normal incidence, and the colour is that of its mirror reflection in daylight. They and ε are means over polarisations. The film is free-standing and has that mean ε, and the sunlight is AM1.5G. The sphere is far smaller than the wavelength, and a value for a range is a mean over photon energy. The dip is the lowest clear local minimum from 390 to 750 nm, and its place is only rough.", "The lowest plasmon is taken as the first energy at which ε₁ rises through zero with an ε₂ under 2, or under 5 if that zero is sharp. The strongest peak of energy loss can lie far higher. Over 8 eV ε₁ often grazes zero, so the plasmon can be many eV wide, and another zero could have counted. Its energy hasn't been tested against measurement."], "structure": {"cell": {"a": 4.556, "b": 4.562, "c": 26.802}, "sites": [["Ba", "2a", 0, 0, 0], ["Ba", "4j", 0.5, 0, 0.3479], ["Zn", "4i", 0, 0, 0.2494], ["Zn", "4i", 0, 0, 0.4492], ["Zn", "4j", 0.5, 0, 0.1013], ["Zn", "4j", 0.5, 0, 0.2024]], "relaxed_in": "r²SCAN", "starting_structure": "a calculated one from the Alexandria database"}, "values": {"unscreened_plasma_energy_of_free_electrons_eV": 3.66, "least_unscreened_plasma_energy_over_polarisations_eV": 3.14, "polarisation_of_plasmon_and_onset": "along a", "lowest_plasmon_eV": 9.85, "interband_onset_eV": null, "reflectance_percent": {"450 nm": 52, "550 nm": 68, "633 nm": 68, "650 nm": 69}, "permittivity_at_633_nm": {"ε1": -11, "ε2": 12}, "dip_in_reflectance": {"wavelength_nm": 410, "reflectance_percent": 42}, "interband_ε2": {"0.5 eV": 80, "0.75 eV": 56, "1 eV": 41, "1.25 eV": 32, "1.5 eV": 19, "2 eV": 11, "3 eV": 5.8, "5 eV": 3.7}, "plasmonic_quality_−ε1/ε2_at_633_nm": 0.94, "colour_CIELAB": {"L*": 85, "a*": -3, "b*": 13, "C*": 13}, "sunlight_absorbed_by_an_opaque_piece_percent": 32, "daylight_through_a_10_nm_film_percent": 39, "width_of_hyperbolic_range_eV": 0.0, "absorption_of_a_small_sphere_in_water_um2_per_um3": {"400 to 700 nm": 32, "700 to 1350 nm": 4.5}, "mean_interband_ε2_from_800_to_2500_nm": 43}, "ground_state": {"method": "r²SCAN", "program": "dft", "energy_above_hull_meV_per_atom": 43, "magnetic_order": "none"}, "notes_on_the_results": {"notes": ["The free electrons' plasma energy is 3.66 eV (3.9 along a, 3.9 along b and 3.1 along c). The plasmon is given for light polarised along a, where the crystal conducts best. With the transitions between bands, the lowest plasmon lies at 9.85 eV, where that polarisation's ε₁ rises through zero and ε₂, with the free electrons' part, is 0.74.", "Up to 8 eV, the mean ε₂ of the transitions between bands has a local peak of 7.5 at 3.6 eV. For light polarised along a, the ε₂ of the transitions between bands is already over 1 at 0.3 eV, the lowest energy that is looked at, so no onset is given. A clear window, in which it stays under 1 just above the plasmon, is looked for only where the plasmon lies under 5 eV.", "At 633 nm, by axis, ε is −5.7 + 13i along a, −13 + 13i along b and −14 + 9.6i along c. Depending on the polarisation, it reflects 57% along a, 71% along b and 77% along c, a contrast of 19 points by the unrounded values.", "The absorption of a small sphere of it in water has no strong, clear peak between 0.5 and 5 eV, but rises to 119 μm² per μm³ by 5 eV. The sphere's plasmon needs ε₁ near −3.5 and a small ε₂.", "From 3.02 eV to 3.31 eV, ε₁ is negative for one polarisation and positive for another. But to count as hyperbolic it has to be larger in size than ε₂ in both, and no such range is 0.05 eV wide. Within that stretch it comes nearest at 3.16 eV, where ε is −1.5 + 6.3i along a, −3.8 + 5.9i along b and 0.62 + 7.1i along c."]}, "run_times": {"this_property": ["r²SCAN single point with independent-particle optics (11 atoms, 240 k-points, 159 bands, k·p interpolation between the k-points): 3.0 min on 4 vCPUs (AMD EPYC)."]}}